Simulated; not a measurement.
{"material": "amorphous B₀.₆Ti₀.₄O₁.₇ on GaAs", "family": "amorphous insulators on silicon, germanium and other cubic channels", "design": {"channel": "GaAs", "host": "B", "guest": "Ti", "share": 0.4, "nitrogen": 0}, "what": "one periodic stack of amorphous B₀.₆Ti₀.₄O₁.₇ and GaAs(001), with two interfaces", "formula": "Ga48Ti23As40B34O109", "method": "A stack is periodic, with two abrupt interfaces on GaAs(001), and has no native oxide, interlayer, hydrogen or fixed charge. Both of the channel's faces end in Ga. The insulator has just enough extra anions to take the electrons of the faces' cut bonds. The insulator was melted and quenched between the faces by the learned potential PET-MAD, with every mass set to 25 u, under restraints that keep the channel whole, its back bonds free of anions, the anions apart and the film unpolarised. Then r²SCAN relaxed it for up to about eight steps at one k-point, with the channel's inner planes held, and lined up the two sides by the potentials at their atoms. The insulator's edges are medians over 6 cells of the glass alone, which PET-MAD quenched and r²SCAN relaxed. They are from PBE0 with 1/ε∞ of exact exchange, in one snapshot of PET-MAD's zero-point and 300 K vibrations. The channel's edges are HSE06's at r²SCAN's lattice, with the valence edge raised as spin–orbit coupling raises r²SCAN's. The code is our DFT code, but for the channel's lattice and spin–orbit shift and the glass's ε∞, which are VASP's.", "check_against_measurements": {"summary": "This method failed its check, against internal photoemission from one group on 12 channels and photoemission from seven groups on silicon. Between channels, a change in the insulator's conduction edge over the channel's valence edge was 0.68 eV off (root mean square), where 0.5 was allowed and predicting no change gives 0.70. A change of insulator was 0.69 eV off for electrons, against 0.64, and 0.87 for holes, against 0.92. Without silica, both were about twice as far off as predicting no change. Against internal photoemission, the conduction edges of insulators other than silica lay 0.5 eV too low on silicon, on average, and 0.5 eV too high on germanium. Barriers for holes were 0.7 eV too high on average, and Al₂O₃'s and HfO₂'s on silicon 0.9 to 2.3 eV too high. Nine of the alloy channels weren't compared, SiGe among them. The channel's gap, which the barrier for electrons subtracts, is unchecked, as are the density, the permittivity and the bonds.", "properties": {}}, "caveats": ["The potential feels no long-range field, and it sets where the ions near the interface end up, and so the interface's dipole. Melting eight pairs again in r²SCAN moved their mean barriers by up to 0.7 eV, and the standard errors leave that out.", "A stack has a gap if r²SCAN gives it over 0.3 eV at its one k-point. The others are averaged in, and the mean is unsound if they are the majority.", "By our own rule, a cell is partly crystallised if its cations' strongest Bragg peak is over half a perfect crystal's. Glassy ones have 0.15 to 0.4 of it, and some lie between.", "The hybrid's gaps of these glasses can miss those of real films by about 2 eV either way. Silica's is 9.9 eV against a measured 8.9 (Afanas'ev and Stesmans, 2000)."], "this_stack": {"electron_barrier_ev": 1.516, "hole_barrier_ev": 3.779, "r2scan_gap_at_one_k_point_ev": 1.401}, "mean_of_all_stacks": {"electron_barrier_ev": 1.27, "hole_barrier_ev": 4.026, "percent_with_a_gap": 90.0}, "partly_crystallised": false, "strongest_bragg_peak_of_the_cations": 0.179, "mean_atom_of_the_channel_faces": {"bonds_to_insulator_anions": 2.062, "bonds_to_insulator_cations": 0.188, "bonds_along_the_face": 0.0, "share_with_under_four_bonds": 0.0}, "largest_force_left_ev_angstrom": 0.198, "quench_ps": 13.8, "structure_from_learned_potential": {"lattice_angstrom": [[11.336, 0.0, 0.0], [0.0, 11.336, 0.0], [0.0, 0.0, 34.984]], "sites_fractional": [["Ga", 0.0099, 0.0191, 0.4095], ["Ga", 0.2327, 0.2391, 0.4047], ["Ga", 0.9874, 0.4947, 0.3999], ["Ga", 0.2865, 0.776, 0.4118], ["Ga", 0.4759, 0.0187, 0.4186], ["Ga", 0.7799, 0.2769, 0.3961], ["Ga", 0.5128, 0.5105, 0.4013], ["Ga", 0.7277, 0.7279, 0.4024], ["As", 0.1272, 0.377, 0.3639], ["As", 0.3716, 0.1236, 0.3673], ["As", 0.13, 0.8766, 0.3716], ["As", 0.3784, 0.6356, 0.3657], ["As", 0.6265, 0.3765, 0.3613], ["As", 0.8805, 0.1203, 0.3633], ["As", 0.6142, 0.8807, 0.3693], ["As", 0.8712, 0.6263, 0.3614], ["Ga", 0.0033, 0.2493, 0.3235], ["Ga", 0.2473, 0.998, 0.3259], ["Ga", 0.0032, 0.7538, 0.3257], ["Ga", 0.2544, 0.505, 0.3252], ["Ga", 0.4986, 0.2473, 0.3245], ["Ga", 0.7451, 0.992, 0.3261], ["Ga", 0.5056, 0.7559, 0.325], ["Ga", 0.7502, 0.5013, 0.3217], ["As", 0.125, 0.125, 0.2835], ["As", 0.375, 0.375, 0.2835], ["As", 0.125, 0.625, 0.2835], ["As", 0.375, 0.875, 0.2835], ["As", 0.625, 0.125, 0.2835], ["As", 0.875, 0.375, 0.2835], ["As", 0.625, 0.625, 0.2835], ["As", 0.875, 0.875, 0.2835], ["Ga", 0.0, 0.0, 0.243], ["Ga", 0.25, 0.25, 0.243], ["Ga", 0.0, 0.5, 0.243], ["Ga", 0.25, 0.75, 0.243], ["Ga", 0.5, 0.0, 0.243], ["Ga", 0.75, 0.25, 0.243], ["Ga", 0.5, 0.5, 0.243], ["Ga", 0.75, 0.75, 0.243], ["As", 0.125, 0.375, 0.2025], ["As", 0.375, 0.125, 0.2025], ["As", 0.125, 0.875, 0.2025], ["As", 0.375, 0.625, 0.2025], ["As", 0.625, 0.375, 0.2025], ["As", 0.875, 0.125, 0.2025], ["As", 0.625, 0.875, 0.2025], ["As", 0.875, 0.625, 0.2025], ["Ga", 0.0, 0.25, 0.162], ["Ga", 0.25, 0.0, 0.162], ["Ga", 0.0, 0.75, 0.162], ["Ga", 0.25, 0.5, 0.162], ["Ga", 0.5, 0.25, 0.162], ["Ga", 0.75, 0.0, 0.162], ["Ga", 0.5, 0.75, 0.162], ["Ga", 0.75, 0.5, 0.162], ["As", 0.125, 0.125, 0.1215], ["As", 0.375, 0.375, 0.1215], ["As", 0.125, 0.625, 0.1215], ["As", 0.375, 0.875, 0.1215], ["As", 0.625, 0.125, 0.1215], ["As", 0.875, 0.375, 0.1215], ["As", 0.625, 0.625, 0.1215], ["As", 0.875, 0.875, 0.1215], ["Ga", 0.9964, 0.0041, 0.0808], ["Ga", 0.2532, 0.2449, 0.0801], ["Ga", 0.0025, 0.4987, 0.0825], ["Ga", 0.2517, 0.7491, 0.0825], ["Ga", 0.4984, 0.0002, 0.0817], ["Ga", 0.7482, 0.2517, 0.0812], ["Ga", 0.5016, 0.4987, 0.0802], ["Ga", 0.7502, 0.7484, 0.0809], ["As", 0.1342, 0.3805, 0.0404], ["As", 0.3715, 0.1126, 0.0396], ["As", 0.1252, 0.875, 0.0437], ["As", 0.3732, 0.6248, 0.0413], ["As", 0.619, 0.3666, 0.0397], ["As", 0.8651, 0.1266, 0.0383], ["As", 0.622, 0.8792, 0.0402], ["As", 0.8631, 0.6068, 0.0449], ["Ga", 0.9829, 0.2753, 0.0061], ["Ga", 0.2665, 0.9645, 0.9994], ["Ga", 0.0067, 0.7247, 0.015], ["Ga", 0.2278, 0.5314, 0.9979], ["Ga", 0.4933, 0.2387, 0.9989], ["Ga", 0.6991, 0.0353, 0.9987], ["Ga", 0.4831, 0.7669, 0.0021], ["Ga", 0.7462, 0.4727, 0.996], ["O", 0.4179, 0.4013, 0.788], ["Ti", 0.9056, 0.3363, 0.7318], ["O", 0.7988, 0.7289, 0.45], ["O", 0.1472, 0.0709, 0.5795], ["B", 0.0977, 0.0914, 0.9591], ["B", 0.7734, 0.0421, 0.8827], ["O", 0.7598, 0.9494, 0.9583], ["O", 0.1902, 0.3322, 0.6923], ["B", 0.2474, 0.0063, 0.584], ["O", 0.0889, 0.5946, 0.4246], ["O", 0.8035, 0.4607, 0.7316], ["O", 0.5031, 0.5185, 0.9116], ["O", 0.1582, 0.2785, 0.9012], ["O", 0.6934, 0.4328, 0.9398], ["Ti", 0.2956, 0.7407, 0.5867], ["O", 0.076, 0.1859, 0.6312], ["O", 0.9532, 0.2762, 0.8529], ["Ti", 0.5017, 0.1747, 0.5126], ["O", 0.3794, 0.7234, 0.8872], ["O", 0.9443, 0.1253, 0.5837], ["O", 0.9515, 0.7877, 0.9685], ["O", 0.3174, 0.8622, 0.4978], ["Ti", 0.0848, 0.3305, 0.6532], ["B", 0.9613, 0.4589, 0.9531], ["B", 0.5151, 0.0163, 0.7659], ["O", 0.0705, 0.4124, 0.9449], ["Ti", 0.5289, 0.7282, 0.5251], ["O", 0.8829, 0.3849, 0.4197], ["B", 0.5415, 0.857, 0.7241], ["O", 0.2278, 0.709, 0.4584], ["O", 0.2419, 0.8218, 0.7084], ["B", 0.2894, 0.797, 0.6764], ["O", 0.717, 0.2857, 0.8879], ["Ti", 0.361, 0.3048, 0.8245], ["Ti", 0.8103, 0.3284, 0.8356], ["O", 0.6898, 0.6172, 0.9819], ["Ti", 0.6707, 0.4663, 0.704], ["O", 0.5824, 0.7463, 0.717], ["O", 0.5408, 0.2974, 0.9197], ["O", 0.4507, 0.916, 0.8441], ["O", 0.3221, 0.1678, 0.7992], ["O", 0.2707, 0.1999, 0.734], ["O", 0.9081, 0.3419, 0.7889], ["B", 0.099, 0.302, 0.9326], ["O", 0.1771, 0.752, 0.9279], ["B", 0.3376, 0.1469, 0.7606], ["O", 0.1118, 0.438, 0.6161], ["O", 0.757, 0.4812, 0.8391], ["O", 0.5496, 0.4662, 0.7393], ["O", 0.1774, 0.7054, 0.7606], ["O", 0.1502, 0.5811, 0.8154], ["O", 0.0044, 0.0187, 0.9622], ["O", 0.8941, 0.3973, 0.9802], ["B", 0.3023, 0.7383, 0.4962], ["O", 0.4396, 0.7156, 0.5708], ["O", 0.6838, 0.8172, 0.6618], ["B", 0.722, 0.2099, 0.5399], ["O", 0.3924, 0.3402, 0.9728], ["O", 0.2055, 0.6203, 0.6055], ["O", 0.5024, 0.7078, 0.9532], ["Ti", 0.8575, 0.3361, 0.4763], ["B", 0.1691, 0.5829, 0.5248], ["O", 0.0843, 0.2944, 0.7507], ["O", 0.1347, 0.5482, 0.4891], ["O", 0.3014, 0.2708, 0.4563], ["O", 0.6718, 0.3173, 0.6821], ["O", 0.5314, 0.8687, 0.4917], ["O", 0.5676, 0.6754, 0.8288], ["Ti", 0.0449, 0.2668, 0.8091], ["B", 0.6576, 0.3438, 0.9163], ["O", 0.8787, 0.0242, 0.8921], ["O", 0.5721, 0.2754, 0.7656], ["B", 0.6641, 0.1443, 0.4516], ["O", 0.2112, 0.9145, 0.7676], ["O", 0.4072, 0.6715, 0.4953], ["O", 0.5993, 0.076, 0.7856], ["O", 0.6397, 0.6216, 0.5117], ["B", 0.4141, 0.3338, 0.4531], ["B", 0.1215, 0.5659, 0.8535], ["O", 0.8382, 0.4915, 0.484], ["O", 0.187, 0.3227, 0.8333], ["O", 0.707, 0.6675, 0.8959], ["Ti", 0.6245, 0.6038, 0.9354], ["O", 0.6658, 0.0491, 0.8744], ["Ti", 0.4359, 0.7569, 0.8402], ["B", 0.8896, 0.0855, 0.5518], ["B", 0.3794, 0.9983, 0.8615], ["Ti", 0.6532, 0.9487, 0.5212], ["O", 0.3143, 0.7113, 0.8103], ["O", 0.6723, 0.6066, 0.677], ["O", 0.4043, 0.87, 0.4332], ["O", 0.0487, 0.649, 0.8704], ["O", 0.6016, 0.1405, 0.977], ["O", 0.6903, 0.1045, 0.6765], ["O", 0.7924, 0.9279, 0.4949], ["B", 0.5157, 0.3831, 0.7644], ["O", 0.0553, 0.8741, 0.8266], ["O", 0.0619, 0.2132, 0.9582], ["O", 0.067, 0.1094, 0.8052], ["B", 0.2136, 0.6653, 0.796], ["B", 0.1802, 0.277, 0.7266], ["O", 0.2359, 0.8865, 0.5828], ["O", 0.5059, 0.2924, 0.4725], ["O", 0.4066, 0.4223, 0.4281], ["B", 0.4705, 0.0277, 0.5843], ["Ti", 0.6198, 0.9683, 0.6581], ["O", 0.809, 0.213, 0.7207], ["O", 0.1395, 0.5068, 0.5532], ["O", 0.513, 0.9317, 0.6945], ["B", 0.0582, 0.1268, 0.5977], ["O", 0.3309, 0.3685, 0.878], ["O", 0.9471, 0.0383, 0.5216], ["Ti", 0.3324, 0.7128, 0.9356], ["O", 0.4185, 0.0664, 0.7495], ["B", 0.2734, 0.2095, 0.4917], ["O", 0.9272, 0.5589, 0.9367], ["B", 0.7222, 0.2106, 0.6922], ["Ti", 0.8986, 0.9221, 0.94], ["Ti", 0.9617, 0.7737, 0.8511], ["O", 0.6336, 0.5917, 0.4255], ["O", 0.6467, 0.8293, 0.5515], ["O", 0.8019, 0.2804, 0.5219], ["O", 0.3326, 0.7766, 0.6446], ["O", 0.15, 0.4786, 0.8771], ["Ti", 0.1611, 0.9854, 0.8129], ["O", 0.5148, 0.0349, 0.5477], ["Ti", 0.0298, 0.6898, 0.9323], ["B", 0.2005, 0.3643, 0.8731], ["O", 0.8306, 0.7294, 0.8271], ["B", 0.2102, 0.8143, 0.7473], ["O", 0.7486, 0.2337, 0.4477], ["O", 0.2605, 0.9977, 0.8537], ["O", 0.3546, 0.0571, 0.5907], ["B", 0.628, 0.1933, 0.788], ["O", 0.7191, 0.2202, 0.8117], ["O", 0.2276, 0.6898, 0.5301], ["O", 0.21, 0.0624, 0.9619], ["B", 0.6477, 0.7226, 0.6838], ["O", 0.7636, 0.0974, 0.552], ["O", 0.6083, 0.2449, 0.5454], ["O", 0.5324, 0.8964, 0.761], ["O", 0.3045, 0.5496, 0.9496], ["O", 0.4282, 0.0789, 0.886], ["B", 0.8976, 0.9814, 0.4898], ["O", 0.9343, 0.8059, 0.9012], ["O", 0.0984, 0.624, 0.9847], ["O", 0.9981, 0.26, 0.4747], ["B", 0.153, 0.5215, 0.592], ["B", 0.0852, 0.1856, 0.4664], ["O", 0.5424, 0.9984, 0.6141], ["O", 0.1092, 0.1485, 0.4284], ["Ti", 0.7127, 0.6323, 0.8455], ["O", 0.6166, 0.1039, 0.4191], ["O", 0.6387, 0.1037, 0.4872], ["O", 0.3474, 0.2175, 0.5213], ["O", 0.958, 0.9846, 0.4565], ["B", 0.4109, 0.912, 0.4763], ["O", 0.5052, 0.2545, 0.8421], ["Ti", 0.3984, 0.4153, 0.9268], ["O", 0.9607, 0.3604, 0.6833], ["O", 0.3481, 0.8396, 0.9776], ["Ti", 0.7299, 0.6034, 0.4705], ["B", 0.1475, 0.6145, 0.4568], ["O", 0.42, 0.0395, 0.4706], ["Ti", 0.5557, 0.1777, 0.8822], ["O", 0.1665, 0.1591, 0.4938]]}, "structure_after_r2scan": {"lattice_angstrom": [[11.336, 0.0, 0.0], [0.0, 11.336, 0.0], [0.0, 0.0, 34.984]], "sites_fractional": [["Ga", 0.0078, 0.0189, 0.407], ["Ga", 0.2294, 0.2387, 0.4028], ["Ga", 0.9847, 0.4947, 0.3996], ["Ga", 0.28, 0.7766, 0.4107], ["Ga", 0.4788, 0.0152, 0.4152], ["Ga", 0.7787, 0.2779, 0.3952], ["Ga", 0.5083, 0.5069, 0.3995], ["Ga", 0.723, 0.7227, 0.4032], ["As", 0.1247, 0.3778, 0.3633], ["As", 0.3696, 0.1239, 0.3662], ["As", 0.1276, 0.8767, 0.3703], ["As", 0.374, 0.6352, 0.3656], ["As", 0.625, 0.3752, 0.3605], ["As", 0.8778, 0.1213, 0.3623], ["As", 0.614, 0.8774, 0.3695], ["As", 0.8682, 0.6275, 0.3617], ["Ga", 0.0023, 0.249, 0.3232], ["Ga", 0.2465, 0.9975, 0.3253], ["Ga", 0.0021, 0.7532, 0.3254], ["Ga", 0.2532, 0.5042, 0.3249], ["Ga", 0.4968, 0.2461, 0.3241], ["Ga", 0.7436, 0.9915, 0.3259], ["Ga", 0.5033, 0.7539, 0.3249], ["Ga", 0.7495, 0.501, 0.3217], ["As", 0.125, 0.125, 0.2835], ["As", 0.375, 0.375, 0.2835], ["As", 0.125, 0.625, 0.2835], ["As", 0.375, 0.875, 0.2835], ["As", 0.625, 0.125, 0.2835], ["As", 0.875, 0.375, 0.2835], ["As", 0.625, 0.625, 0.2835], ["As", 0.875, 0.875, 0.2835], ["Ga", 0.0, 0.0, 0.243], ["Ga", 0.25, 0.25, 0.243], ["Ga", 0.0, 0.5, 0.243], ["Ga", 0.25, 0.75, 0.243], ["Ga", 0.5, 0.0, 0.243], ["Ga", 0.75, 0.25, 0.243], ["Ga", 0.5, 0.5, 0.243], ["Ga", 0.75, 0.75, 0.243], ["As", 0.125, 0.375, 0.2025], ["As", 0.375, 0.125, 0.2025], ["As", 0.125, 0.875, 0.2025], ["As", 0.375, 0.625, 0.2025], ["As", 0.625, 0.375, 0.2025], ["As", 0.875, 0.125, 0.2025], ["As", 0.625, 0.875, 0.2025], ["As", 0.875, 0.625, 0.2025], ["Ga", 0.0, 0.25, 0.162], ["Ga", 0.25, 0.0, 0.162], ["Ga", 0.0, 0.75, 0.162], ["Ga", 0.25, 0.5, 0.162], ["Ga", 0.5, 0.25, 0.162], ["Ga", 0.75, 0.0, 0.162], ["Ga", 0.5, 0.75, 0.162], ["Ga", 0.75, 0.5, 0.162], ["As", 0.125, 0.125, 0.1215], ["As", 0.375, 0.375, 0.1215], ["As", 0.125, 0.625, 0.1215], ["As", 0.375, 0.875, 0.1215], ["As", 0.625, 0.125, 0.1215], ["As", 0.875, 0.375, 0.1215], ["As", 0.625, 0.625, 0.1215], ["As", 0.875, 0.875, 0.1215], ["Ga", 0.9975, 0.0045, 0.0803], ["Ga", 0.2538, 0.2442, 0.0787], ["Ga", 0.0065, 0.4953, 0.0825], ["Ga", 0.2518, 0.75, 0.082], ["Ga", 0.4992, 0.9999, 0.0806], ["Ga", 0.7492, 0.2492, 0.081], ["Ga", 0.5006, 0.4982, 0.0805], ["Ga", 0.7446, 0.7548, 0.0814], ["As", 0.1328, 0.3798, 0.0373], ["As", 0.3757, 0.1148, 0.0375], ["As", 0.1321, 0.882, 0.0423], ["As", 0.374, 0.6257, 0.0406], ["As", 0.6207, 0.3675, 0.0406], ["As", 0.8666, 0.1255, 0.0366], ["As", 0.6214, 0.8787, 0.0374], ["As", 0.874, 0.6215, 0.0474], ["Ga", 0.9771, 0.2779, 0.0031], ["Ga", 0.2706, 0.9679, 0.9953], ["Ga", 0.014, 0.7345, 0.0133], ["Ga", 0.2309, 0.5342, 0.997], ["Ga", 0.504, 0.2382, 0.9972], ["Ga", 0.7054, 0.0343, 0.9959], ["Ga", 0.4811, 0.7641, 0.9993], ["Ga", 0.761, 0.491, 0.0079], ["O", 0.4005, 0.3657, 0.7784], ["Ti", 0.8917, 0.3388, 0.7283], ["O", 0.7898, 0.7214, 0.4516], ["O", 0.1558, 0.1228, 0.5905], ["B", 0.1017, 0.1065, 0.956], ["B", 0.7732, 0.0383, 0.8769], ["O", 0.7674, 0.9514, 0.9549], ["O", 0.1769, 0.3139, 0.6883], ["B", 0.2355, 0.0344, 0.5841], ["O", 0.0866, 0.5958, 0.4238], ["O", 0.7649, 0.4421, 0.7293], ["O", 0.49, 0.5135, 0.9079], ["O", 0.1545, 0.2924, 0.8971], ["O", 0.6916, 0.4276, 0.9239], ["Ti", 0.2711, 0.7785, 0.5827], ["O", 0.0214, 0.2271, 0.6281], ["O", 0.9404, 0.2821, 0.8475], ["Ti", 0.4994, 0.1728, 0.5104], ["O", 0.3869, 0.7292, 0.8852], ["O", 0.9415, 0.1048, 0.5824], ["O", 0.96, 0.8004, 0.9671], ["O", 0.3094, 0.8733, 0.4954], ["Ti", 0.0689, 0.3581, 0.653], ["B", 0.9245, 0.4576, 0.9482], ["B", 0.5084, 0.0053, 0.7607], ["O", 0.9931, 0.3989, 0.9222], ["Ti", 0.5148, 0.7331, 0.5243], ["O", 0.8802, 0.3853, 0.4193], ["B", 0.5379, 0.8478, 0.7196], ["O", 0.2157, 0.7185, 0.458], ["O", 0.2357, 0.8309, 0.7085], ["B", 0.2734, 0.8305, 0.6742], ["O", 0.7074, 0.2714, 0.876], ["Ti", 0.347, 0.2792, 0.8178], ["Ti", 0.7963, 0.3294, 0.829], ["O", 0.6809, 0.5951, 0.9792], ["Ti", 0.6482, 0.4496, 0.6959], ["O", 0.5761, 0.7368, 0.7114], ["O", 0.5349, 0.29, 0.9081], ["O", 0.4205, 0.9161, 0.8361], ["O", 0.2845, 0.1434, 0.794], ["O", 0.2454, 0.1662, 0.7275], ["O", 0.9016, 0.3489, 0.7837], ["B", 0.0688, 0.3072, 0.9225], ["O", 0.1789, 0.7373, 0.9234], ["B", 0.3122, 0.1208, 0.7558], ["O", 0.1129, 0.471, 0.6198], ["O", 0.7442, 0.4815, 0.8338], ["O", 0.5131, 0.4386, 0.7254], ["O", 0.1667, 0.7215, 0.7615], ["O", 0.1061, 0.6269, 0.819], ["O", 0.0095, 0.0317, 0.9561], ["O", 0.8789, 0.3959, 0.9799], ["B", 0.2881, 0.7508, 0.4953], ["O", 0.4177, 0.7544, 0.5689], ["O", 0.6768, 0.8044, 0.6558], ["B", 0.7209, 0.2001, 0.5383], ["O", 0.4097, 0.3361, 0.9677], ["O", 0.1919, 0.6576, 0.6057], ["O", 0.4988, 0.6928, 0.9521], ["Ti", 0.8558, 0.332, 0.476], ["B", 0.1417, 0.611, 0.5263], ["O", 0.069, 0.2765, 0.7459], ["O", 0.1047, 0.5738, 0.4912], ["O", 0.2978, 0.267, 0.4548], ["O", 0.6694, 0.305, 0.672], ["O", 0.5243, 0.8662, 0.4893], ["O", 0.5685, 0.6874, 0.825], ["Ti", 0.0327, 0.2642, 0.8051], ["B", 0.6507, 0.3366, 0.9038], ["O", 0.8779, 0.0291, 0.8878], ["O", 0.5675, 0.2609, 0.755], ["B", 0.6626, 0.1439, 0.4496], ["O", 0.2073, 0.9274, 0.7676], ["O", 0.3889, 0.6781, 0.4963], ["O", 0.6025, 0.0638, 0.7755], ["O", 0.6186, 0.6182, 0.511], ["B", 0.41, 0.3292, 0.4508], ["B", 0.1098, 0.5717, 0.8557], ["O", 0.824, 0.4846, 0.4845], ["O", 0.1754, 0.3215, 0.8277], ["O", 0.7004, 0.6629, 0.8934], ["Ti", 0.6238, 0.5832, 0.932], ["O", 0.6662, 0.0376, 0.8668], ["Ti", 0.4292, 0.7556, 0.8367], ["B", 0.8859, 0.0716, 0.55], ["B", 0.3641, 0.9945, 0.8603], ["Ti", 0.6493, 0.945, 0.518], ["O", 0.3063, 0.6893, 0.8102], ["O", 0.6581, 0.5939, 0.6705], ["O", 0.3978, 0.8714, 0.4313], ["O", 0.0242, 0.6205, 0.878], ["O", 0.6092, 0.1407, 0.9741], ["O", 0.6985, 0.093, 0.6678], ["O", 0.7863, 0.9262, 0.4903], ["B", 0.495, 0.3567, 0.7529], ["O", 0.0627, 0.8698, 0.8274], ["O", 0.0615, 0.2288, 0.9542], ["O", 0.0428, 0.1051, 0.8052], ["B", 0.196, 0.679, 0.7971], ["B", 0.162, 0.253, 0.7216], ["O", 0.1997, 0.9215, 0.5775], ["O", 0.5032, 0.2905, 0.4701], ["O", 0.4009, 0.4158, 0.425], ["B", 0.4647, 0.0245, 0.5808], ["Ti", 0.6199, 0.9585, 0.6523], ["O", 0.816, 0.2102, 0.7098], ["O", 0.1095, 0.5418, 0.5563], ["O", 0.5179, 0.9294, 0.691], ["B", 0.0415, 0.1484, 0.5992], ["O", 0.3328, 0.3485, 0.8695], ["O", 0.9434, 0.0267, 0.5197], ["Ti", 0.3354, 0.7028, 0.933], ["O", 0.4098, 0.0588, 0.7473], ["B", 0.2707, 0.204, 0.4898], ["O", 0.9111, 0.5735, 0.9446], ["B", 0.7263, 0.202, 0.6824], ["Ti", 0.9063, 0.9282, 0.9357], ["Ti", 0.9733, 0.7572, 0.849], ["O", 0.6273, 0.5885, 0.4247], ["O", 0.6439, 0.8265, 0.5485], ["O", 0.8037, 0.2686, 0.521], ["O", 0.308, 0.8301, 0.6408], ["O", 0.181, 0.4896, 0.8689], ["Ti", 0.1534, 0.995, 0.8135], ["O", 0.5091, 0.0305, 0.5443], ["Ti", 0.028, 0.6888, 0.9333], ["B", 0.2039, 0.3653, 0.8666], ["O", 0.8352, 0.7286, 0.8271], ["B", 0.203, 0.8275, 0.7474], ["O", 0.7469, 0.2335, 0.4466], ["O", 0.2454, 0.012, 0.8567], ["O", 0.3526, 0.0608, 0.5883], ["B", 0.6249, 0.1829, 0.7784], ["O", 0.714, 0.2194, 0.8014], ["O", 0.2084, 0.7137, 0.5298], ["O", 0.2137, 0.0797, 0.9616], ["B", 0.6386, 0.7107, 0.6779], ["O", 0.7598, 0.0859, 0.55], ["O", 0.6079, 0.2377, 0.5436], ["O", 0.5187, 0.8834, 0.7564], ["O", 0.2976, 0.5379, 0.947], ["O", 0.4295, 0.0579, 0.8862], ["B", 0.8937, 0.9764, 0.4867], ["O", 0.945, 0.8091, 0.8978], ["O", 0.1028, 0.6288, 0.9839], ["O", 0.9995, 0.2597, 0.4728], ["B", 0.1385, 0.5571, 0.5942], ["B", 0.0835, 0.1819, 0.4642], ["O", 0.5362, 0.9885, 0.6102], ["O", 0.1064, 0.1472, 0.4259], ["Ti", 0.7099, 0.636, 0.8433], ["O", 0.617, 0.1052, 0.4167], ["O", 0.636, 0.1024, 0.485], ["O", 0.3448, 0.2133, 0.5193], ["O", 0.9577, 0.9825, 0.4542], ["B", 0.4048, 0.9161, 0.4733], ["O", 0.4887, 0.2123, 0.8314], ["Ti", 0.3918, 0.4044, 0.9219], ["O", 0.9562, 0.4047, 0.6858], ["O", 0.347, 0.8372, 0.9737], ["Ti", 0.7166, 0.5975, 0.4713], ["B", 0.1323, 0.6268, 0.4573], ["O", 0.4207, 0.0419, 0.4675], ["Ti", 0.5488, 0.1596, 0.8749], ["O", 0.1648, 0.1513, 0.4914]]}, "definitions": "The barrier for holes is the channel's valence edge less the insulator's, and that for electrons is the insulator's conduction edge less the channel's. By our own rule, the glass's valence edge passes over one filled level for every 20 anions, which in oxides usually puts it 0.2 to 0.7 eV under the highest, and with nitrogen can put it further. Its conduction edge passes over up to as many empty levels that are spread over fewer than ten atoms.", "run_times": ["r²SCAN and HSE06 on the channel's crystal in our DFT code (8 atoms): 46 s on 16 vCPUs (Intel Xeon).", "melt, quench and vibrations of the glass with PET-MAD, 6 runs (116 atoms): 2,432 to 7,744 s each on 4 vCPUs (AMD EPYC).", "r²SCAN relaxation of the glass in our DFT code, 6 runs (116 atoms): 230 to 611 s each on 16 vCPUs (AMD EPYC, Intel Xeon).", "levels of the glass in our DFT code, once with HSE06 and twice with dielectric-dependent PBE0, 6 runs (116 atoms): 297 to 753 s each on 16 vCPUs (AMD EPYC, Intel Xeon).", "melt and quench of the insulator on the channel with PET-MAD, 10 runs (254 atoms): 1,194 to 2,046 s each on 16 vCPUs (AMD EPYC, Intel Xeon).", "r²SCAN relaxation of the stack in our DFT code, 10 runs (254 atoms): 349 to 674 s each on 16 vCPUs (AMD EPYC, Intel Xeon)."]}